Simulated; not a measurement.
{"formula": "C9H3FMn2O6", "space_group": "C2/c", "property": "Bader charges", "method": {"name": "r²SCAN+rVV10, with Bader's analysis of the density", "program": "our DFT code", "known_error": "In our tests on over 100 crystals, our DFT code's and VASP's mean charges of an element differed by 0.01 e in the median, and by about 0.3 e at most, in perchlorates, where our DFT code's match a calculation with all the electrons."}, "notes": ["Sites are numbered by element in the order of the structure's list, and are given only where an element's atoms differ by 0.05 e or more.", "A Bader charge is not an oxidation state: in a salt it's usually smaller, and in an alloy it also counts how the atoms share the space.", "Our own script averages the atoms' charges, and gives any maximum of the density on a bond between two like atoms of a non-metal or metalloid to those atoms.", "The remaining notes are on the crystal's structure and ground state.", "Without a U, the gap in r²SCAN+rVV10 of a compound with moments on an open d shell can be several times too narrow.", "r²SCAN+rVV10 can choose the wrong magnetic order, or give one to a crystal that really has none."], "structure": {"cell": {"a": 10.499, "b": 19.202, "c": 5.183, "beta": 114.97}, "sites": [["Mn", "8f", 0.154, 0.0556, 0.1281], ["H", "4e", 0, 0.5399, 0.25], ["H", "8f", 0.1546, 0.2665, 0.1829], ["C", "4e", 0, 0.5964, 0.25], ["C", "4e", 0, 0.7408, 0.25], ["C", "4e", 0, 0.8186, 0.25], ["C", "8f", 0.0875, 0.2952, 0.9944], ["C", "8f", 0.0911, 0.3676, 0.9902], ["C", "8f", 0.1927, 0.4084, 0.2344], ["O", "8f", 0.0767, 0.1513, 0.979], ["O", "8f", 0.2199, 0.3916, 0.4837], ["O", "8f", 0.2519, 0.0392, 0.8357], ["F", "4e", 0, 0.0131, 0.25]], "relaxed_in": "r²SCAN+rVV10", "starting_structure": "a measured one from the Crystallography Open Database"}, "values": {"mean_charges_e": {"Mn": 1.61, "H": 0.1, "C": 0.57, "O": -1.29, "F": -0.84}, "charges_of_unlike_sites_e": {"C1": -0.02, "C2": 0.0, "C3": 1.73, "C4": 0.0, "C5": -0.01, "C6": 1.7, "O1": -1.29, "O2": -1.27, "O3": -1.32}, "mean_basin_volumes_Å3": {"Mn": 10.3, "H": 6.9, "C": 8.8, "O": 16.0, "F": 13.1}}, "ground_state": {"method": "r²SCAN+rVV10", "program": "our DFT code", "energy_above_hull_meV_per_atom": 166, "magnetic_order": "antiferromagnetic"}, "notes_on_the_results": {"notes": ["The basins leave out 3% of the cell, where the density is under 0.001 electrons per bohr³."]}, "run_times": {"this_property": ["Our DFT code, r²SCAN+rVV10 single point with Bader charges (42 atoms, 80 k-points, spin-polarised): 97 s on 16 vCPUs (AMD EPYC)."]}}